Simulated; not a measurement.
{"formula": "UFeH6", "space_group": "C2/m", "property": "refractive index and optical absorption", "method": {"name": "r²SCAN by independent particles, moved to HSE06's gap, without excitons, local fields, phonons or spin–orbit coupling", "program": "dft"}, "notes": ["Spin–orbit coupling, which is left out, splits a partly filled f shell, and may change the gap and this spectrum markedly.", "The onsets share the error of HSE06's gap. We have no test on such magnets, and in our tests on four magnetic dioxides of actinides HSE06 missed the measured gap by 0.3 eV on average.", "Coordinates of k are in the reciprocal axes of the conventional cell.", "The remaining notes are on the crystal's structure and ground state.", "A partly filled 5f shell has several states in r²SCAN, and a calculation can end in one that is up to 0.1 eV per atom above the lowest, with another gap and another ranking of the magnetic orders. An order of the 5f electrons can distort a crystal far more here than it really does: in our tests it strained a cubic one by 3.5%.", "The ground state's moments on uranium are the spins alone, without the orbital moments that spin–orbit coupling brings. The real moments on uranium, and their order, may be quite different, or they may vanish.", "r²SCAN puts the filled 5f levels of uranium too high and the empty ones too low, so the real gap may be much wider than r²SCAN's.", "r²SCAN can choose the wrong magnetic order, or give one to a crystal that really has none."], "caution": "Some of these results are doubtful; see the notes after them.", "values": {"refractive_index_at_long_wavelengths": 2.8, "electronic_permittivity": 7.84, "refractive_index_at_589_nm": 3.03, "refractive_index_at_589_nm_by_polarisation": {"at 53° from a": 2.96, "along b": 3.01, "at 36° from c": 3.13}, "birefringence_at_long_wavelengths": 0.138, "birefringence_at_589_nm": 0.17, "abbe_number": null, "onset_of_direct_absorption_at_1_per_μm_eV": 2.47, "onset_above_band_gap_eV": 0.08, "onset_of_direct_absorption_at_10_per_μm_eV": 2.99, "direct_absorption_at_589_nm_per_μm": 0, "efficiency_of_an_ideal_solar_cell_0.5_μm_thick_by_direct_absorption_percent": 12.8}, "structure": {"cell": {"a": 7.409, "b": 4.332, "c": 7.601, "beta": 107.22}, "sites": [["U", "4i", 0.2291, 0, 0.749], ["Fe", "2a", 0, 0, 0], ["Fe", "2d", 0, 0.5, 0.5], ["H", "4i", 0.2203, 0, 0.0741], ["H", "4i", 0.3062, 0, 0.3495], ["H", "8j", 0.0174, 0.2604, 0.8664], ["H", "8j", 0.0759, 0.2357, 0.4031]], "relaxed_in": "r²SCAN", "starting_structure": "a calculated one from the Alexandria database"}, "ground_state": {"method": "r²SCAN", "program": "dft", "energy_above_hull_meV_per_atom": 0, "magnetic_order": "ferromagnetic", "kind_of_order_is_decided_in_this_method": false}, "notes_on_the_results": {"notes": ["The shift to HSE06's gap, of 2.01 eV, is probably set by d or f levels. It would then be false for the other transitions, and this spectrum far from the real one.", "Every transition is moved up by 2.01 eV, which makes the least direct gap 2.39 eV, as in HSE06. That is also its band gap.", "The transition across r²SCAN's least direct gap, at the zone-boundary point k = (0.5, 0.5, −0.5), is forbidden or nearly so: its Kane energy 2|p|²/m is under 0.01 eV. No transition at that point up to 3.0 eV higher has a mean Kane energy of 1 eV.", "Some polarisation reaches 1 per μm at 2.46 eV, and at 2.60 eV all of them do, a spread of 0.14 eV. The first polarisation lies at 46° from a and the last at 30° from c, 89° apart.", "Up to 9 eV, the mean ε₂, smoothed by 0.1 eV, has peaks of 7.9 at 3.8 eV, 6.9 at 4.5 eV and 8.9 at 6.6 eV.", "The mean index rises by 0.3057 from 656 to 486 nm, for an Abbe number of 6.7, which doesn't count, since the crystal absorbs at or near those wavelengths.", "Sunlight (AM1.5G) offers 7.7 mA/cm² above the band gap of 2.39 eV, of which a film 500 nm thick on a mirror, with no reflection at its front, absorbs 6.7. With only the radiative loss of a perfect absorber with that gap, a film's efficiency would be 12.8%. That is as uncertain as the absorption near the edge.", "The shift exceeds the gap that it corrects, so the strength of the absorption near the edge is uncertain. Where that absorption is strong, the index is uncertain too, even at long wavelengths. In a magnet one shift for all transitions is crude, and those within an ion's own shell, which colour many such crystals, are missing. With uranium, spin–orbit coupling could lower the edge by anything from almost nothing to about 1.2 eV, and no value from this spectrum is corrected for that. If p, d or f levels of uranium form a band edge, spin–orbit coupling mixes them, which can brighten a weak or forbidden transition, though not one that parity forbids, and can shrink the spread between polarisations. r²SCAN misplaces the f levels of uranium, so the transitions from or to them are unreliable.", "If this gap lies between the filled and the empty d levels of Fe, HSE06 may overstate it, since in pyrite it sets such levels over 1 eV farther apart than GW does (Zhang and Jiang, 2021, Front. Chem. 9, 747972). The onsets would then be too high, and the index too low.", "The remaining notes are on the crystal's structure and ground state.", "The crystal's relaxation began in space group R-3m with 8 atoms in the primitive cell, and didn't keep that symmetry.", "The magnetic order is undecided, since an order that lay near or below parallel spins in rougher runs has no final run on this structure."], "on_the_method": {"known_error": "In our test on pyrite, in which so large a shift was set by d levels, this method put the edge of absorption over 1 eV too high."}}, "run_times": {"this_property": ["HSE06 single point with band energies, 2 runs (16 atoms, 64 k-points, bands at 5 k-points, spin-polarised): 2.2 to 5.3 min each on 16 vCPUs.", "PBEsol+U single point, 2 runs (16 atoms, 24 k-points, spin-polarised): 10 to 93 s each on 4 vCPUs (Intel Xeon).", "PBEsol+U search for the lowest filling of the orbitals (16 atoms, 24 k-points, spin-polarised, light settings): 73 s on 4 vCPUs (Intel Xeon).", "r²SCAN single point with independent-particle optics, 2 runs (16 atoms, 375 k-points, spin-polarised): 2.2 min (1 k-point for the optics, 52 empty bands) and 7.6 min (68 empty bands, k·p interpolation between the k-points) on 16 vCPUs (Intel Xeon).", "Together these used 4.8 vCPU-hours."]}}